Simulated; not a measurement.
{"formula": "HgPu(PO4)2", "space_group": "C2/m", "property": "effective masses", "method": {"name": "r²SCAN without spin–orbit coupling or phonons, as the bare bands' conductivity masses, averaged over each edge's carriers at 300 K", "program": "The DFT code and BoltzTraP2 26.3.1", "known_error": "We have no test on magnets or on bands as narrow as its electrons', whose masses depend strongly on the functional, and whose real carriers often hop as small polarons."}, "notes": ["A carrier's mass is the harmonic mean over directions.", "The distance to the next band is the least at one k-point, among the states within 0.1 eV of the edge.", "A density-of-states mass is that of one band with both spins which would hold as many carriers.", "The moments are held in their order, which a real crystal may have lost at 300 K. Another order, even of nearly the same energy, can halve or double a heavy mass.", "Values are capped at 50 mₑ. A heavier mass is only rough, and the interpolation's noise can make it far too light.", "In reality an actinide's 5f bands are much changed by spin–orbit coupling and by correlation, which are left out, so the figures for any edge that is made of them are only a rough guide.", "Coordinates of k are in the reciprocal axes of the conventional cell.", "The remaining notes are on the crystal's structure and ground state.", "A partly filled 5f shell has several states in r²SCAN, and a calculation can end in one that is up to 0.1 eV per atom above the lowest, with another gap and another ranking of the magnetic orders.", "r²SCAN puts the filled 5f levels of plutonium too high and the empty ones too low, so the real gap may be much wider than r²SCAN's, as it was by 1.5 to 2 eV in our tests of three dioxides.", "r²SCAN can choose the wrong magnetic order, or give one to a crystal that really has none."], "caution": "Some of these results are doubtful; see the notes after them.", "values": {"electron_mass_mₑ": 7.6, "electron_masses_by_direction_mₑ": {"at 2° from a": 4.1, "along b": 7.0, "at 2° from the normal to the ab plane": "over 50"}, "electron_density_of_states_mass_mₑ": 4.7, "effective_density_of_conduction_states_at_300_K_per_cm3": 2.6e+20, "conduction_bottom_at": "zone-boundary point k = (1, 0, 0)", "distance_to_the_next_conduction_band_of_its_spin_eV": 0.29, "distance_to_the_conduction_bottom_of_the_other_spin_eV": 1.0, "hole_mass_mₑ": 2.5, "hole_masses_by_direction_mₑ": {"along b": 0.94, "along a": 7.2, "normal to the ab plane": "over 50"}, "hole_density_of_states_mass_mₑ": 3.2, "effective_density_of_valence_states_at_300_K_per_cm3": 1.4e+20, "valence_top_at": "zone-boundary point k = (0, 0, 0.5)", "distance_to_the_next_valence_band_of_its_spin_eV": 0.18, "distance_to_the_valence_top_of_the_other_spin_eV": 0.83}, "structure": {"cell": {"a": 8.753, "b": 5.704, "c": 7.665, "beta": 100.92}, "sites": [["Hg", "2a", 0, 0, 0], ["Pu", "2c", 0, 0, 0.5], ["P", "4i", 0.328, 0, 0.2704], ["O", "4i", 0.2253, 0, 0.4119], ["O", "4i", 0.2323, 0, 0.0795], ["O", "8j", 0.0693, 0.2788, 0.7064]], "relaxed_in": "r²SCAN", "starting_structure": "a calculated one from the Alexandria database"}, "ground_state": {"method": "r²SCAN", "program": "dft", "energy_above_hull_meV_per_atom": 0, "magnetic_order": "ferromagnetic", "kind_of_order_is_decided_in_this_method": false}, "notes_on_the_results": {"notes": ["Electrons, whose edge lies at the zone-boundary point k = (1, 0, 0): 4.12 mₑ at 2° from a, 6.98 along b and 110 at 2° from the normal to the ab plane, with a harmonic mean of 7.59. Their density-of-states mass, that of one band with both spins which would hold as many carriers as all their valleys do, is 4.73 mₑ. At the edge's own wavevector, the next band of its spin lies 0.60 eV higher. Among the states within 0.1 eV of the edge, that vertical distance falls to about 0.29 eV. The other spin's edge lies about 1.00 eV higher.", "Holes, whose edge lies at the zone-boundary point k = (0, 0, 0.5): 0.94 mₑ along b, 7.24 along a and 460 normal to the ab plane, with a harmonic mean of 2.48. Their density-of-states mass, that of one band with both spins which would hold as many carriers as all their valleys do, is 3.20 mₑ. At the edge's own wavevector, the next band of its spin lies 0.28 eV lower. Among the states within 0.1 eV of the edge, that vertical distance falls to about 0.18 eV. The other spin's edge lies about 0.83 eV lower.", "The gap of these bands, 1.16 eV, is well under HSE06's, 2.93, so their edges may be other states than the real ones, or have other shapes.", "The remaining notes are on the crystal's structure and ground state.", "The ground state's moments on plutonium are the spins alone, without the orbital moments that spin–orbit coupling brings. The real moments on plutonium, and their order, may be quite different, or they may vanish.", "The magnetic order is undecided, since the lowest states are too close to rank with confidence."]}, "run_times": {"this_property": ["r²SCAN single point with band energies, 5 runs (12 atoms, 196 k-points, spin-polarised): from 21 s (bands at 86 k-points) to 56 s (bands at 320 k-points) on 16 vCPUs, summing to 3.1 min.", "BoltzTraP2, band interpolation and Boltzmann transport (12 atoms, 5 bands, 603 irreducible k-points): 10 s on 4 vCPUs (AMD EPYC).", "Together these used 51 vCPU-minutes."]}}